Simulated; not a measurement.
{"formula": "CaSnO3", "space_group": "R-3c", "property": "lattice thermal conductivity", "of": {"temperature_K": 300}, "method": {"name": "harmonic phonons by finite displacements in r²SCAN", "program": "Our DFT code for the forces and phonopy 4.13 for the interpolation, with our own scripts for the force constants and sums", "known_error": "In our tests of r²SCAN, 11 of 136 crystals with a measured structure had an imaginary mode, and in 7 crystals whose lowest mode was at 20i to 73i cm⁻¹, VASP's lay within 9 cm⁻¹ of it."}, "notes": ["The values leave out spin–orbit coupling.", "The remaining notes are on the crystal's structure and ground state.", "The gap in r²SCAN is typically 20 to 30% too narrow, by our tests."], "caution": "Some of these results are doubtful; see the notes after them.", "values": {"conductivity_W_per_m_K": null}, "structure": {"cell": {"a": 5.639, "c": 13.65}, "sites": [["Ca", "6a", 0, 0, 0.25], ["Sn", "6b", 0, 0, 0], ["O", "18e", 0.4081, 0, 0.25]], "relaxed_in": "r²SCAN", "starting_structure": "a calculated one from the Open Quantum Materials Database"}, "ground_state": {"method": "r²SCAN", "program": "our DFT code", "energy_above_hull_meV_per_atom": 35, "magnetic_order": "none"}, "notes_on_the_results": {"notes": ["No conductivity was calculated, since the Boltzmann equation needs every phonon to be real.", "There are imaginary modes at 3 of the 4 wavevectors that were calculated. The lowest calculated mode is 108i cm⁻¹ at Γ. It has 60% of its kinetic energy on Ca and 39% on O, and moves the atoms mostly along c. Ca moves furthest. So the crystal would distort at 0 K, unless zero-point motion prevents it. Heat can make such a structure stable, which harmonic phonons can't show.", "The remaining notes are on the crystal's structure and ground state.", "The crystal lies 35 meV per atom above another structure of this formula, a measured one (COD 9015404) in space group Pnma."]}, "run_times": {"this_property": ["Our DFT code, r²SCAN single point, 9 runs (10 atoms, 128 k-points): 7 to 16 s each on 4 vCPUs (AMD EPYC), summing to 2.0 min.", "Our DFT code, r²SCAN single point, 21 runs (20 atoms, 64 k-points): 6 to 18 s each on 16 vCPUs, summing to 3.2 min.", "Our DFT code, r²SCAN DFPT permittivity and Born charges with their ground state (10 atoms, 4×4×4 k-mesh, further k-points of its own for the field's response): 17 s on 4 vCPUs (AMD EPYC).", "phonopy, phonon spectrum and thermal properties from given force constants (10 atoms): 3 s on 4 vCPUs (Intel Xeon).", "phonopy, phonon density of states from given force constants (10 atoms): 2 s on 4 vCPUs (Intel Xeon).", "Together these used 62 vCPU-minutes."]}}